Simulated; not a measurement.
{"material": "amorphous Y₀.₈Al₀.₂O₁.₅ on Ge", "family": "amorphous insulators on silicon, germanium and other cubic channels", "design": {"channel": "Ge", "host": "Y", "guest": "Al", "share": 0.2, "nitrogen": 0}, "what": "one periodic stack of amorphous Y₀.₈Al₀.₂O₁.₅ and Ge(001), with two interfaces", "formula": "Al10Y40Ge88O91", "method": "A stack is periodic, with two abrupt interfaces on Ge(001), and has no native oxide, interlayer, hydrogen or fixed charge. The insulator has just enough extra anions to take the electrons of the faces' cut bonds. The insulator was melted and quenched between the faces by the learned potential PET-MAD, with every mass set to 25 u, under restraints that keep the channel whole, its back bonds free of anions, the anions apart and the film unpolarised. Then r²SCAN relaxed it for up to about eight steps at one k-point, with the channel's inner planes held, and lined up the two sides by the potentials at their atoms. The insulator's edges are medians over 6 cells of the glass alone, which PET-MAD quenched and r²SCAN relaxed. They are from PBE0 with 1/ε∞ of exact exchange, in one snapshot of PET-MAD's zero-point and 300 K vibrations. The channel's edges are HSE06's at r²SCAN's lattice, with the valence edge raised as spin–orbit coupling raises r²SCAN's. The code is our DFT code, but for the channel's lattice and spin–orbit shift and the glass's ε∞, which are VASP's.", "check_against_measurements": {"summary": "This method failed its check, against internal photoemission from one group on 12 channels and photoemission from seven groups on silicon. Between channels, a change in the insulator's conduction edge over the channel's valence edge was 0.68 eV off (root mean square), where 0.5 was allowed and predicting no change gives 0.70. A change of insulator was 0.69 eV off for electrons, against 0.64, and 0.87 for holes, against 0.92. Without silica, both were about twice as far off as predicting no change. Against internal photoemission, the conduction edges of insulators other than silica lay 0.5 eV too low on silicon, on average, and 0.5 eV too high on germanium. Barriers for holes were 0.7 eV too high on average, and Al₂O₃'s and HfO₂'s on silicon 0.9 to 2.3 eV too high. Nine of the alloy channels weren't compared, SiGe among them. The channel's gap, which the barrier for electrons subtracts, is unchecked, as are the density, the permittivity and the bonds.", "properties": {}}, "caveats": ["The potential feels no long-range field, and it sets where the ions near the interface end up, and so the interface's dipole. Melting eight pairs again in r²SCAN moved their mean barriers by up to 0.7 eV, and the standard errors leave that out.", "A stack has a gap if r²SCAN gives it over 0.3 eV at its one k-point. The others are averaged in, and the mean is unsound if they are the majority.", "By our own rule, a cell is partly crystallised if its cations' strongest Bragg peak is over half a perfect crystal's. Glassy ones have 0.15 to 0.4 of it, and some lie between.", "The hybrid's gaps of these glasses can miss those of real films by about 2 eV either way. Silica's is 9.9 eV against a measured 8.9 (Afanas'ev and Stesmans, 2000)."], "this_stack": {"electron_barrier_ev": 2.39, "hole_barrier_ev": 3.086, "r2scan_gap_at_one_k_point_ev": 0.626}, "mean_of_all_stacks": {"electron_barrier_ev": 2.698, "hole_barrier_ev": 2.779, "percent_with_a_gap": 90.0}, "partly_crystallised": false, "strongest_bragg_peak_of_the_cations": 0.366, "mean_atom_of_the_channel_faces": {"bonds_to_insulator_anions": 2.125, "bonds_to_insulator_cations": 0.0, "bonds_along_the_face": 0.0, "share_with_under_four_bonds": 0.0}, "largest_force_left_ev_angstrom": 0.092, "quench_ps": 13.8, "structure_from_learned_potential": {"lattice_angstrom": [[11.361, 0.0, 0.0], [0.0, 11.361, 0.0], [0.0, 0.0, 32.108]], "sites_fractional": [["Ge", 0.9726, 0.0101, 0.4439], ["Ge", 0.2997, 0.2467, 0.4644], ["Ge", 0.0323, 0.5083, 0.436], ["Ge", 0.2323, 0.7433, 0.4488], ["Ge", 0.5749, 0.0297, 0.4525], ["Ge", 0.7421, 0.2623, 0.4325], ["Ge", 0.5018, 0.4838, 0.4496], ["Ge", 0.7957, 0.7568, 0.4483], ["Ge", 0.1495, 0.3528, 0.3992], ["Ge", 0.3924, 0.1157, 0.4086], ["Ge", 0.123, 0.8846, 0.4039], ["Ge", 0.3873, 0.6338, 0.4051], ["Ge", 0.6147, 0.386, 0.3935], ["Ge", 0.8704, 0.1316, 0.393], ["Ge", 0.6448, 0.8719, 0.4039], ["Ge", 0.8896, 0.6277, 0.3965], ["Ge", 0.0058, 0.2557, 0.3534], ["Ge", 0.254, 0.0046, 0.3591], ["Ge", 0.0074, 0.7594, 0.3539], ["Ge", 0.2565, 0.504, 0.3566], ["Ge", 0.4946, 0.2469, 0.3552], ["Ge", 0.7508, 0.997, 0.3532], ["Ge", 0.5078, 0.7552, 0.3579], ["Ge", 0.7531, 0.5065, 0.354], ["Ge", 0.125, 0.125, 0.3096], ["Ge", 0.375, 0.375, 0.3096], ["Ge", 0.125, 0.625, 0.3096], ["Ge", 0.375, 0.875, 0.3096], ["Ge", 0.625, 0.125, 0.3096], ["Ge", 0.875, 0.375, 0.3096], ["Ge", 0.625, 0.625, 0.3096], ["Ge", 0.875, 0.875, 0.3096], ["Ge", 0.0, 0.0, 0.2654], ["Ge", 0.25, 0.25, 0.2654], ["Ge", 0.0, 0.5, 0.2654], ["Ge", 0.25, 0.75, 0.2654], ["Ge", 0.5, 0.0, 0.2654], ["Ge", 0.75, 0.25, 0.2654], ["Ge", 0.5, 0.5, 0.2654], ["Ge", 0.75, 0.75, 0.2654], ["Ge", 0.125, 0.375, 0.2211], ["Ge", 0.375, 0.125, 0.2211], ["Ge", 0.125, 0.875, 0.2211], ["Ge", 0.375, 0.625, 0.2211], ["Ge", 0.625, 0.375, 0.2211], ["Ge", 0.875, 0.125, 0.2211], ["Ge", 0.625, 0.875, 0.2211], ["Ge", 0.875, 0.625, 0.2211], ["Ge", 0.0, 0.25, 0.1769], ["Ge", 0.25, 0.0, 0.1769], ["Ge", 0.0, 0.75, 0.1769], ["Ge", 0.25, 0.5, 0.1769], ["Ge", 0.5, 0.25, 0.1769], ["Ge", 0.75, 0.0, 0.1769], ["Ge", 0.5, 0.75, 0.1769], ["Ge", 0.75, 0.5, 0.1769], ["Ge", 0.125, 0.125, 0.1327], ["Ge", 0.375, 0.375, 0.1327], ["Ge", 0.125, 0.625, 0.1327], ["Ge", 0.375, 0.875, 0.1327], ["Ge", 0.625, 0.125, 0.1327], ["Ge", 0.875, 0.375, 0.1327], ["Ge", 0.625, 0.625, 0.1327], ["Ge", 0.875, 0.875, 0.1327], ["Ge", 0.0066, 0.9935, 0.0857], ["Ge", 0.2576, 0.2439, 0.0867], ["Ge", 0.9974, 0.5026, 0.0898], ["Ge", 0.2516, 0.751, 0.085], ["Ge", 0.4916, 0.0097, 0.0881], ["Ge", 0.7485, 0.2517, 0.0906], ["Ge", 0.5007, 0.4991, 0.0852], ["Ge", 0.7466, 0.7493, 0.0864], ["Ge", 0.1275, 0.3784, 0.0497], ["Ge", 0.3642, 0.1114, 0.0357], ["Ge", 0.1311, 0.8713, 0.0343], ["Ge", 0.3746, 0.624, 0.0394], ["Ge", 0.6284, 0.3669, 0.0426], ["Ge", 0.8742, 0.1274, 0.0493], ["Ge", 0.6151, 0.8815, 0.0461], ["Ge", 0.8753, 0.6218, 0.0428], ["Ge", 0.9924, 0.2619, 0.0083], ["Ge", 0.2513, 0.9563, 0.9705], ["Ge", 0.0126, 0.7153, 0.9929], ["Ge", 0.2269, 0.5064, 0.0001], ["Ge", 0.5292, 0.2228, 0.9963], ["Ge", 0.7396, 0.0162, 0.006], ["Ge", 0.4898, 0.7679, 0.9966], ["Ge", 0.7815, 0.4632, 0.0], ["Y", 0.2516, 0.0487, 0.8573], ["Y", 0.4611, 0.1403, 0.6468], ["O", 0.1256, 0.9242, 0.9374], ["O", 0.792, 0.6341, 0.7707], ["Y", 0.8608, 0.7701, 0.8194], ["Y", 0.809, 0.9755, 0.5291], ["O", 0.9682, 0.845, 0.7717], ["O", 0.737, 0.172, 0.5626], ["O", 0.2338, 0.1027, 0.7922], ["Y", 0.3466, 0.3977, 0.6188], ["O", 0.0765, 0.4149, 0.8958], ["O", 0.3542, 0.1906, 0.5143], ["O", 0.2781, 0.6765, 0.7078], ["O", 0.8798, 0.9068, 0.8782], ["O", 0.8339, 0.4157, 0.8633], ["O", 0.8975, 0.1334, 0.6122], ["Y", 0.0475, 0.0223, 0.7795], ["Y", 0.5519, 0.2006, 0.5365], ["Y", 0.8774, 0.5256, 0.7185], ["O", 0.4537, 0.9372, 0.6435], ["O", 0.9698, 0.8844, 0.5554], ["O", 0.6587, 0.3597, 0.7836], ["O", 0.1298, 0.1435, 0.5518], ["Y", 0.1774, 0.5315, 0.8454], ["Y", 0.2161, 0.2959, 0.7677], ["O", 0.814, 0.6851, 0.4973], ["Y", 0.3824, 0.5872, 0.7706], ["Y", 0.752, 0.0417, 0.8503], ["O", 0.0559, 0.5897, 0.7139], ["O", 0.3822, 0.5886, 0.5217], ["O", 0.3455, 0.4592, 0.8208], ["O", 0.748, 0.4154, 0.5741], ["O", 0.1485, 0.6076, 0.5612], ["Y", 0.3751, 0.8446, 0.6972], ["Y", 0.0032, 0.7091, 0.5322], ["O", 0.8865, 0.3537, 0.9808], ["O", 0.6611, 0.6322, 0.6022], ["O", 0.0951, 0.3764, 0.809], ["O", 0.5351, 0.7298, 0.6837], ["O", 0.6981, 0.8811, 0.8069], ["O", 0.8429, 0.1036, 0.7114], ["Y", 0.061, 0.4582, 0.5951], ["Y", 0.968, 0.2072, 0.6748], ["Y", 0.8213, 0.4749, 0.5114], ["Y", 0.9248, 0.5445, 0.9042], ["O", 0.9389, 0.7232, 0.9434], ["O", 0.4876, 0.355, 0.5681], ["O", 0.4124, 0.2566, 0.7765], ["O", 0.6228, 0.9866, 0.5023], ["Al", 0.7505, 0.0814, 0.6087], ["O", 0.6098, 0.4934, 0.4902], ["O", 0.1989, 0.7654, 0.502], ["Al", 0.2624, 0.2208, 0.5593], ["Y", 0.977, 0.0562, 0.9245], ["O", 0.3473, 0.0814, 0.7017], ["O", 0.7435, 0.4923, 0.9468], ["Y", 0.5916, 0.5837, 0.9141], ["Y", 0.09, 0.9983, 0.5923], ["O", 0.4821, 0.8107, 0.5748], ["O", 0.0678, 0.1864, 0.9683], ["O", 0.4221, 0.5732, 0.6115], ["Y", 0.5406, 0.5325, 0.5557], ["O", 0.6241, 0.9389, 0.8926], ["O", 0.7411, 0.6638, 0.8782], ["O", 0.3096, 0.2048, 0.611], ["O", 0.8314, 0.9627, 0.9656], ["O", 0.1003, 0.1594, 0.8841], ["Y", 0.4677, 0.3165, 0.8394], ["Y", 0.5154, 0.839, 0.8393], ["O", 0.2183, 0.3729, 0.5626], ["O", 0.9523, 0.3177, 0.5432], ["O", 0.5377, 0.522, 0.7302], ["O", 0.4728, 0.7054, 0.8889], ["Y", 0.4224, 0.0627, 0.7694], ["O", 0.3503, 0.2235, 0.8803], ["O", 0.6085, 0.7248, 0.9637], ["Al", 0.1918, 0.0612, 0.7], ["O", 0.5356, 0.2728, 0.944], ["O", 0.0982, 0.9425, 0.8371], ["O", 0.6882, 0.8998, 0.696], ["O", 0.5892, 0.4399, 0.8709], ["O", 0.6116, 0.139, 0.7349], ["O", 0.485, 0.0756, 0.5794], ["O", 0.8471, 0.1704, 0.8953], ["Y", 0.7896, 0.2283, 0.7611], ["O", 0.4859, 0.343, 0.6646], ["O", 0.308, 0.8721, 0.876], ["Y", 0.9813, 0.2849, 0.8525], ["Y", 0.1208, 0.7473, 0.7489], ["Y", 0.618, 0.8209, 0.627], ["Al", 0.8498, 0.2817, 0.5841], ["Y", 0.525, 0.3336, 0.7317], ["O", 0.1546, 0.2883, 0.4848], ["O", 0.2217, 0.6606, 0.8988], ["O", 0.4498, 0.0273, 0.8358], ["O", 0.2196, 0.6671, 0.7974], ["O", 0.2881, 0.4178, 0.9621], ["O", 0.1065, 0.0631, 0.6548], ["O", 0.1823, 0.4753, 0.6478], ["O", 0.3658, 0.8241, 0.9606], ["Y", 0.2247, 0.4926, 0.5071], ["Y", 0.4983, 0.0911, 0.9066], ["O", 0.9611, 0.0952, 0.4921], ["O", 0.7392, 0.9376, 0.5915], ["O", 0.8766, 0.8923, 0.4654], ["O", 0.1075, 0.1715, 0.7266], ["O", 0.548, 0.6665, 0.8017], ["Y", 0.6859, 0.5253, 0.8169], ["Y", 0.7593, 0.8223, 0.9239], ["O", 0.1686, 0.5948, 0.4439], ["O", 0.8948, 0.1371, 0.8075], ["O", 0.4624, 0.8691, 0.7575], ["O", 0.317, 0.0699, 0.9405], ["Al", 0.7009, 0.0509, 0.6996], ["Al", 0.413, 0.9423, 0.5894], ["Y", 0.209, 0.2766, 0.9252], ["O", 0.8963, 0.3422, 0.7249], ["O", 0.7669, 0.536, 0.6638], ["Al", 0.0407, 0.217, 0.5146], ["O", 0.6279, 0.0999, 0.9789], ["O", 0.924, 0.3557, 0.6274], ["O", 0.2797, 0.4446, 0.7297], ["O", 0.9107, 0.584, 0.578], ["Al", 0.7871, 0.5378, 0.6085], ["O", 0.6309, 0.1828, 0.4638], ["O", 0.9973, 0.6537, 0.8539], ["Y", 0.3125, 0.7163, 0.5648], ["Y", 0.6355, 0.7739, 0.7456], ["Y", 0.0983, 0.8041, 0.8823], ["O", 0.3731, 0.392, 0.4676], ["Al", 0.1987, 0.5403, 0.697], ["O", 0.0082, 0.5216, 0.4921], ["Al", 0.3402, 0.7538, 0.9078], ["Y", 0.5606, 0.5515, 0.6635], ["O", 0.1067, 0.593, 0.9792], ["O", 0.1854, 0.9211, 0.7254], ["Y", 0.7145, 0.31, 0.9058], ["O", 0.6191, 0.1882, 0.8651], ["O", 0.6602, 0.1134, 0.6506], ["O", 0.8336, 0.3451, 0.4644], ["O", 0.2614, 0.9069, 0.5858]]}, "structure_after_r2scan": {"lattice_angstrom": [[11.361, 0.0, 0.0], [0.0, 11.361, 0.0], [0.0, 0.0, 32.108]], "sites_fractional": [["Ge", 0.9699, 0.0066, 0.4429], ["Ge", 0.2977, 0.2452, 0.4635], ["Ge", 0.032, 0.5048, 0.435], ["Ge", 0.2289, 0.7396, 0.4478], ["Ge", 0.5739, 0.0288, 0.4512], ["Ge", 0.7417, 0.2609, 0.4314], ["Ge", 0.4992, 0.4806, 0.4486], ["Ge", 0.7952, 0.7554, 0.447], ["Ge", 0.1507, 0.3515, 0.3981], ["Ge", 0.3916, 0.1148, 0.4094], ["Ge", 0.1227, 0.8832, 0.4035], ["Ge", 0.3866, 0.6338, 0.406], ["Ge", 0.6134, 0.3838, 0.3928], ["Ge", 0.8708, 0.1308, 0.3926], ["Ge", 0.644, 0.8719, 0.4031], ["Ge", 0.8887, 0.6244, 0.3964], ["Ge", 0.0063, 0.2565, 0.3527], ["Ge", 0.2542, 0.0045, 0.3584], ["Ge", 0.0053, 0.7576, 0.3536], ["Ge", 0.255, 0.5041, 0.3563], ["Ge", 0.4934, 0.2446, 0.3547], ["Ge", 0.7514, 0.9966, 0.3525], ["Ge", 0.5059, 0.754, 0.3571], ["Ge", 0.7515, 0.5053, 0.3532], ["Ge", 0.125, 0.125, 0.3096], ["Ge", 0.375, 0.375, 0.3096], ["Ge", 0.125, 0.625, 0.3096], ["Ge", 0.375, 0.875, 0.3096], ["Ge", 0.625, 0.125, 0.3096], ["Ge", 0.875, 0.375, 0.3096], ["Ge", 0.625, 0.625, 0.3096], ["Ge", 0.875, 0.875, 0.3096], ["Ge", 0.0, 0.0, 0.2654], ["Ge", 0.25, 0.25, 0.2654], ["Ge", 0.0, 0.5, 0.2654], ["Ge", 0.25, 0.75, 0.2654], ["Ge", 0.5, 0.0, 0.2654], ["Ge", 0.75, 0.25, 0.2654], ["Ge", 0.5, 0.5, 0.2654], ["Ge", 0.75, 0.75, 0.2654], ["Ge", 0.125, 0.375, 0.2211], ["Ge", 0.375, 0.125, 0.2211], ["Ge", 0.125, 0.875, 0.2211], ["Ge", 0.375, 0.625, 0.2211], ["Ge", 0.625, 0.375, 0.2211], ["Ge", 0.875, 0.125, 0.2211], ["Ge", 0.625, 0.875, 0.2211], ["Ge", 0.875, 0.625, 0.2211], ["Ge", 0.0, 0.25, 0.1769], ["Ge", 0.25, 0.0, 0.1769], ["Ge", 0.0, 0.75, 0.1769], ["Ge", 0.25, 0.5, 0.1769], ["Ge", 0.5, 0.25, 0.1769], ["Ge", 0.75, 0.0, 0.1769], ["Ge", 0.5, 0.75, 0.1769], ["Ge", 0.75, 0.5, 0.1769], ["Ge", 0.125, 0.125, 0.1327], ["Ge", 0.375, 0.375, 0.1327], ["Ge", 0.125, 0.625, 0.1327], ["Ge", 0.375, 0.875, 0.1327], ["Ge", 0.625, 0.125, 0.1327], ["Ge", 0.875, 0.375, 0.1327], ["Ge", 0.625, 0.625, 0.1327], ["Ge", 0.875, 0.875, 0.1327], ["Ge", 0.0072, 0.9923, 0.0862], ["Ge", 0.2577, 0.2431, 0.0868], ["Ge", 0.9976, 0.502, 0.0898], ["Ge", 0.251, 0.7506, 0.0852], ["Ge", 0.4928, 0.0084, 0.0878], ["Ge", 0.7491, 0.251, 0.0907], ["Ge", 0.501, 0.4984, 0.0858], ["Ge", 0.7469, 0.7475, 0.0869], ["Ge", 0.1273, 0.3769, 0.0494], ["Ge", 0.3646, 0.1105, 0.0349], ["Ge", 0.1295, 0.8686, 0.0339], ["Ge", 0.374, 0.6222, 0.0397], ["Ge", 0.6275, 0.3654, 0.0425], ["Ge", 0.8752, 0.1258, 0.0493], ["Ge", 0.6174, 0.88, 0.046], ["Ge", 0.873, 0.6193, 0.0423], ["Ge", 0.9924, 0.2602, 0.0081], ["Ge", 0.252, 0.9545, 0.9713], ["Ge", 0.0114, 0.7118, 0.9933], ["Ge", 0.2263, 0.5051, 1.0], ["Ge", 0.53, 0.2195, 0.9966], ["Ge", 0.7408, 0.0146, 0.0061], ["Ge", 0.4899, 0.7667, 0.9972], ["Ge", 0.7808, 0.4605, 0.0003], ["Y", 0.2501, 0.046, 0.8579], ["Y", 0.4568, 0.138, 0.6463], ["O", 0.1259, 0.9216, 0.9382], ["O", 0.7882, 0.6324, 0.7709], ["Y", 0.858, 0.7672, 0.82], ["Y", 0.8055, 0.9743, 0.5284], ["O", 0.9671, 0.8429, 0.7727], ["O", 0.7343, 0.1696, 0.5619], ["O", 0.2315, 0.1, 0.7926], ["Y", 0.3427, 0.3953, 0.6188], ["O", 0.0736, 0.4129, 0.8958], ["O", 0.3516, 0.1901, 0.5136], ["O", 0.274, 0.6741, 0.7078], ["O", 0.8762, 0.9035, 0.8782], ["O", 0.8316, 0.4134, 0.8632], ["O", 0.8937, 0.132, 0.6119], ["Y", 0.0453, 0.0198, 0.7804], ["Y", 0.5487, 0.1968, 0.5356], ["Y", 0.8731, 0.524, 0.7183], ["O", 0.4498, 0.9346, 0.6429], ["O", 0.9669, 0.8839, 0.5544], ["O", 0.6551, 0.3564, 0.7834], ["O", 0.1272, 0.1406, 0.5511], ["Y", 0.1755, 0.5283, 0.8454], ["Y", 0.2135, 0.2926, 0.7678], ["O", 0.8116, 0.684, 0.4961], ["Y", 0.3786, 0.5847, 0.77], ["Y", 0.7496, 0.0388, 0.8507], ["O", 0.0518, 0.5875, 0.7142], ["O", 0.3788, 0.5857, 0.5211], ["O", 0.3443, 0.4568, 0.8204], ["O", 0.7459, 0.4134, 0.5735], ["O", 0.145, 0.6061, 0.5604], ["Y", 0.3716, 0.8424, 0.6966], ["Y", 0.9996, 0.7081, 0.5316], ["O", 0.8873, 0.3537, 0.9813], ["O", 0.6572, 0.6293, 0.6015], ["O", 0.0931, 0.3732, 0.8093], ["O", 0.5314, 0.7275, 0.6831], ["O", 0.6953, 0.8784, 0.8072], ["O", 0.8387, 0.1027, 0.7107], ["Y", 0.0581, 0.4572, 0.5948], ["Y", 0.9647, 0.2052, 0.6746], ["Y", 0.82, 0.4729, 0.5107], ["Y", 0.9227, 0.5419, 0.9044], ["O", 0.9381, 0.7206, 0.9436], ["O", 0.4846, 0.3513, 0.5678], ["O", 0.4093, 0.2538, 0.7761], ["O", 0.6193, 0.9869, 0.5014], ["Al", 0.7474, 0.079, 0.6081], ["O", 0.6064, 0.4894, 0.4895], ["O", 0.1957, 0.7626, 0.5008], ["Al", 0.2594, 0.2191, 0.5586], ["Y", 0.9767, 0.0528, 0.9239], ["O", 0.3431, 0.0791, 0.7014], ["O", 0.7424, 0.4893, 0.947], ["Y", 0.5905, 0.5808, 0.9142], ["Y", 0.0872, 0.9963, 0.5921], ["O", 0.4787, 0.8085, 0.5743], ["O", 0.0649, 0.1861, 0.9672], ["O", 0.4187, 0.5704, 0.6107], ["Y", 0.5375, 0.5287, 0.5551], ["O", 0.6224, 0.9367, 0.893], ["O", 0.7385, 0.6613, 0.878], ["O", 0.3053, 0.2025, 0.6105], ["O", 0.8298, 0.9618, 0.9649], ["O", 0.099, 0.1578, 0.884], ["Y", 0.466, 0.313, 0.839], ["Y", 0.5137, 0.8362, 0.8397], ["O", 0.2152, 0.3712, 0.5623], ["O", 0.9498, 0.3142, 0.5426], ["O", 0.5342, 0.5184, 0.7297], ["O", 0.4726, 0.7037, 0.8894], ["Y", 0.4189, 0.0596, 0.7692], ["O", 0.3484, 0.2214, 0.8801], ["O", 0.6066, 0.7221, 0.9639], ["Al", 0.1876, 0.059, 0.6998], ["O", 0.5353, 0.2683, 0.944], ["O", 0.0954, 0.9414, 0.8386], ["O", 0.686, 0.8975, 0.6955], ["O", 0.5866, 0.4375, 0.8707], ["O", 0.608, 0.1355, 0.7345], ["O", 0.4806, 0.0729, 0.5788], ["O", 0.8453, 0.1681, 0.8955], ["Y", 0.7867, 0.2253, 0.7608], ["O", 0.4818, 0.3398, 0.6642], ["O", 0.3067, 0.8682, 0.8762], ["Y", 0.9786, 0.2829, 0.8528], ["Y", 0.1174, 0.7455, 0.749], ["Y", 0.6145, 0.8189, 0.6262], ["Al", 0.8476, 0.2795, 0.5837], ["Y", 0.5223, 0.3302, 0.7312], ["O", 0.1529, 0.2855, 0.4843], ["O", 0.2221, 0.657, 0.8988], ["O", 0.4483, 0.0242, 0.8355], ["O", 0.2159, 0.6635, 0.7973], ["O", 0.2855, 0.4179, 0.9611], ["O", 0.1021, 0.0606, 0.6547], ["O", 0.1789, 0.4749, 0.6475], ["O", 0.3649, 0.8221, 0.9612], ["Y", 0.2208, 0.4902, 0.5064], ["Y", 0.4968, 0.089, 0.907], ["O", 0.96, 0.0928, 0.4907], ["O", 0.7355, 0.9354, 0.5904], ["O", 0.8739, 0.8908, 0.4644], ["O", 0.1038, 0.1689, 0.7269], ["O", 0.5442, 0.665, 0.801], ["Y", 0.6812, 0.5232, 0.8163], ["Y", 0.7572, 0.8202, 0.9243], ["O", 0.1678, 0.5909, 0.4429], ["O", 0.892, 0.1348, 0.8076], ["O", 0.4595, 0.867, 0.7564], ["O", 0.3166, 0.0659, 0.9398], ["Al", 0.6974, 0.0488, 0.699], ["Al", 0.4092, 0.9396, 0.5889], ["Y", 0.2072, 0.2751, 0.925], ["O", 0.891, 0.3407, 0.7243], ["O", 0.7637, 0.5347, 0.6633], ["Al", 0.0384, 0.2143, 0.5139], ["O", 0.6273, 0.0967, 0.9796], ["O", 0.922, 0.3541, 0.6269], ["O", 0.2745, 0.4424, 0.7295], ["O", 0.9071, 0.5829, 0.5773], ["Al", 0.7836, 0.5359, 0.6078], ["O", 0.6298, 0.1811, 0.4621], ["O", 0.9956, 0.6514, 0.8543], ["Y", 0.3096, 0.7131, 0.5641], ["Y", 0.6321, 0.7725, 0.7454], ["Y", 0.0983, 0.8001, 0.8829], ["O", 0.3704, 0.391, 0.4665], ["Al", 0.1941, 0.5384, 0.6969], ["O", 0.006, 0.5205, 0.4912], ["Al", 0.3397, 0.7512, 0.9083], ["Y", 0.5574, 0.5493, 0.663], ["O", 0.1066, 0.5919, 0.9793], ["O", 0.1817, 0.9192, 0.7256], ["Y", 0.7123, 0.3078, 0.9055], ["O", 0.6172, 0.1856, 0.8649], ["O", 0.6565, 0.1101, 0.6498], ["O", 0.8319, 0.3427, 0.4641], ["O", 0.2575, 0.9036, 0.5852]]}, "definitions": "The barrier for holes is the channel's valence edge less the insulator's, and that for electrons is the insulator's conduction edge less the channel's. By our own rule, the glass's valence edge passes over one filled level for every 20 anions, which in oxides usually puts it 0.2 to 0.7 eV under the highest, and with nitrogen can put it further. Its conduction edge passes over up to as many empty levels that are spread over fewer than ten atoms.", "run_times": ["r²SCAN and HSE06 on the channel's crystal in our DFT code (8 atoms): 44 s on 16 vCPUs (Intel Xeon).", "melt, quench and vibrations of the glass with PET-MAD, 6 runs (100 atoms): 1,628 to 1,835 s each on 4 vCPUs (AMD EPYC, Intel Xeon).", "r²SCAN relaxation of the glass in our DFT code, 6 runs (100 atoms): 88 to 340 s each on 16 vCPUs (AMD EPYC, Intel Xeon).", "levels of the glass in our DFT code, once with HSE06 and twice with dielectric-dependent PBE0, 6 runs (100 atoms): 212 to 380 s each on 16 vCPUs (AMD EPYC, Intel Xeon).", "melt and quench of the insulator on the channel with PET-MAD, 10 runs (229 atoms): 599 to 1,861 s each on 16 vCPUs (AMD EPYC, Intel Xeon).", "r²SCAN relaxation of the stack in our DFT code, 10 runs (229 atoms): 166 to 407 s each on 16 vCPUs (AMD EPYC, Intel Xeon)."]}